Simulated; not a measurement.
{"formula": "Sb8Se9S3", "space_group": "P-1", "property": "Mössbauer parameters", "of": {"nucleus": "121Sb"}, "method": {"name": "r²SCAN+rVV10", "program": "dft", "known_error": "In our tests its isomer shifts missed 16 measured ones by 0.5 mm/s on average, and its quadrupole couplings missed 83 measured ones of various elements, three of them Sb's, by 10% in the median."}, "notes": ["The parameters are for atoms at rest. Velocities are for the γ ray of 37.13 keV. The coupling is eQVzz, for the ground level's tabulated quadrupole moment Q of −543 mb (Stone, IAEA, INDC(NDS)-0833, 2021). A site's number counts its element's sites in the structure's order.", "The isomer shift is against InSb, from the density at the nucleus by a straight line that is fitted to the measured shifts of 16 sites. In our tests that line put InSb itself at +0.47 mm/s, and not at zero. How well it ranks similar crystals hasn't been tested.", "Spin–orbit coupling is left out, which can move the gradients at and beside Sb. In our tests it moved some heavy elements' by next to nothing, and Bi's in Bi₂Se₃ by over half.", "The remaining notes are on the crystal's structure and ground state.", "Without spin–orbit coupling, a narrow gap in r²SCAN+rVV10 of a compound of Sb, Te, Hg or Tl can be too wide as well as too narrow."], "structure": {"cell": {"a": 7.898, "b": 11.54, "c": 12.559, "alpha": 90.37, "beta": 108.2, "gamma": 90.02}, "sites": [["Sb", "2i", 0.0493, 0.0288, 0.3581], ["Sb", "2i", 0.1053, 0.171, 0.9699], ["Sb", "2i", 0.1381, 0.6721, 0.5292], ["Sb", "2i", 0.1985, 0.5413, 0.1464], ["Sb", "2i", 0.3139, 0.4683, 0.8601], ["Sb", "2i", 0.3562, 0.3255, 0.4668], ["Sb", "2i", 0.3852, 0.8298, 0.0282], ["Sb", "2i", 0.4452, 0.9642, 0.6465], ["Se", "2i", 0.0241, 0.306, 0.7915], ["Se", "2i", 0.0596, 0.4459, 0.3689], ["Se", "2i", 0.098, 0.6306, 0.9469], ["Se", "2i", 0.2277, 0.8086, 0.7103], ["Se", "2i", 0.2669, 0.1867, 0.2876], ["Se", "2i", 0.3109, 0.0521, 0.8715], ["Se", "2i", 0.3503, 0.8682, 0.4486], ["Se", "2i", 0.4382, 0.5566, 0.6272], ["Se", "2i", 0.4806, 0.6962, 0.2111], ["S", "2i", 0.1478, 0.1194, 0.5452], ["S", "2i", 0.1834, 0.9383, 0.1169], ["S", "2i", 0.3996, 0.382, 0.0477]], "relaxed_in": "r²SCAN+rVV10", "starting_structure": "an ordered model of a disordered alloy, made by putting other elements into a structure from the Materials Project or the Crystallography Open Database and relaxing it with the learned potential PET-OMat"}, "values": {"sites": {"Sb1": {"isomer_shift_mm_per_s": -6.06, "quadrupole_coupling_mm_per_s": 7.98, "Vzz_1e21_V_per_m2": -18.2, "asymmetry": 0.19, "Vzz_axis": "at 12° to its shortest bond (to S)"}, "Sb2": {"isomer_shift_mm_per_s": -5.75, "quadrupole_coupling_mm_per_s": 7.48, "Vzz_1e21_V_per_m2": -17.1, "asymmetry": 0.34, "Vzz_axis": "at 61° to its shortest bond (to S)"}, "Sb3": {"isomer_shift_mm_per_s": -5.84, "quadrupole_coupling_mm_per_s": 6.53, "Vzz_1e21_V_per_m2": -14.9, "asymmetry": 0.3, "Vzz_axis": "at 42° to its shortest bond (to Se)"}, "Sb4": {"isomer_shift_mm_per_s": -6.03, "quadrupole_coupling_mm_per_s": 7.6, "Vzz_1e21_V_per_m2": -17.3, "asymmetry": 0.18, "Vzz_axis": "at 19° to its shortest bond (to Se)"}, "Sb5": {"isomer_shift_mm_per_s": -6.1, "quadrupole_coupling_mm_per_s": 8.24, "Vzz_1e21_V_per_m2": -18.8, "asymmetry": 0.22, "Vzz_axis": "towards a neighbouring S"}, "Sb6": {"isomer_shift_mm_per_s": -5.8, "quadrupole_coupling_mm_per_s": 6.65, "Vzz_1e21_V_per_m2": -15.2, "asymmetry": 0.36, "Vzz_axis": "at 45° to its shortest bond (to Se)"}, "Sb7": {"isomer_shift_mm_per_s": -5.97, "quadrupole_coupling_mm_per_s": 6.34, "Vzz_1e21_V_per_m2": -14.5, "asymmetry": 0.33, "Vzz_axis": "at 60° to its shortest bond (to S)"}, "Sb8": {"isomer_shift_mm_per_s": -6.1, "quadrupole_coupling_mm_per_s": 7.52, "Vzz_1e21_V_per_m2": -17.2, "asymmetry": 0.18, "Vzz_axis": "at 18° to its shortest bond (to Se)"}}, "mean_isomer_shift_mm_per_s": -5.96}, "ground_state": {"method": "r²SCAN+rVV10", "program": "dft", "energy_above_hull_meV_per_atom": 3, "magnetic_order": "none"}, "notes_on_the_results": {"notes": ["By Löwdin's projections, Sb1's valence shell holds 1.88 s and 2.45 p electrons, of which the p orbital along the axis of Vzz holds 0.88 electrons, and the two across it 0.79 each on average; Sb4's valence shell holds 1.89 s and 2.49 p electrons, of which the p orbital along the axis of Vzz holds 0.91 electrons, and the two across it 0.79 each on average; Sb5's valence shell holds 1.88 s and 2.44 p electrons, of which the p orbital along the axis of Vzz holds 0.88 electrons, and the two across it 0.78 each on average. These counts move charge from anions to cations, so they compare only between sites with like neighbours, and to about 0.03 electron. In our tests an imbalance of under 0.2 electron followed the gradient poorly. In a few test crystals an s electron was worth about −19 mm/s of shift, and a p electron +1."]}, "run_times": {"this_property": ["r²SCAN+rVV10 single point with electric field gradients (40 atoms, 40 k-points): 42 s on 16 vCPUs (AMD EPYC).", "r²SCAN+rVV10 single point (40 atoms, 40 k-points): 79 s on 16 vCPUs (AMD EPYC).", "Together these used 32 vCPU-minutes."]}}